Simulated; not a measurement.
{"formula": "TiMoB4", "space_group": "Immm", "property": "relaxed structure and formation energy", "method": {"name": "r²SCAN", "program": "dft", "known_error": "On alloys and other crystals with few anions or none in our tests, it missed measured formation enthalpies by 0.05 eV per atom and volumes by 1.5% on average. Its competing phases and elements may have used any of our builds. Put on one zero, their energies agreed within 0.13 meV per atom in nine of ten, but about one magnetic run in fifty ended in another state."}, "notes": ["A learned potential took the relaxation's first steps, and DFT finished it. No distortion of lower symmetry was looked for, except any that an order of spins or orbitals brings, so the crystal may be unstable against one.", "The hull is built from a list of measured and predicted phases of these elements, in the same method. Most of those were relaxed by a learned potential and then loosely by DFT, which in a few left the potential's cell as it was.", "In our tests the cohesive energies of 22 transition metals missed by 0.4 eV per atom on average, and a compound carries its elements' errors in proportion.", "The states at the Fermi level are averaged over about 0.1 eV.", "The formation energy is relative to ω-Ti (lower in r²SCAN than its usual form), bcc Mo and α-rhombohedral B."], "structure": {"cell": {"a": 3.043, "b": 5.263, "c": 6.423}, "sites": [["Ti", "2a", 0, 0, 0], ["Mo", "2c", 0.5, 0.5, 0], ["B", "8l", 0, 0.334, 0.253]], "relaxed_in": "r²SCAN", "before_relaxation": {"source": "a calculated one from the Alexandria database", "space_group": "Immm", "cell": {"a": 3.061, "b": 5.289, "c": 6.421}, "sites": [["Ti", "2a", 0, 0, 0], ["Mo", "2c", 0.5, 0.5, 0], ["B", "8l", 0, 0.3338, 0.253]]}}, "values": {"formation_energy_eV_per_atom": -0.74, "energy_above_hull_meV_per_atom": 42, "cohesive_energy_eV_per_atom": 6.59, "band_gap_eV": 0.0, "states_at_fermi_level_per_eV_per_atom": 0.3, "unenhanced_sommerfeld_coefficient_mJ_per_K2_per_mol_of_atoms": 0.7, "density_g_per_cm3": 6.04, "volume_Å3_per_atom": 8.57, "magnetic_order": "none", "dimensions_of_bonding": 3, "is_polar": false, "nearest_neighbours_Å": {"B–B": 1.75, "Mo–B": 2.37, "Ti–B": 2.37}, "neighbours": {"Ti": "12 B (8 at 2.37 and 4 at 2.39 Å), 6 Mo (4 at 3.04 and 2 at 3.21 Å) and 2 Ti at 3.04 Å", "Mo": "12 B (4 at 2.37 and 8 at 2.39 Å), 6 Ti (4 at 3.04 and 2 at 3.21 Å) and 2 Mo at 3.04 Å", "B": "3 B (1 at 1.75 and 2 at 1.76 Å), 3 Ti (2 at 2.37 and 1 at 2.39 Å) and 3 Mo (1 at 2.37 and 2 at 2.39 Å)"}, "lowest_mixture_of_other_formulas": [{"formula": "MoB2", "space_group": "R-3m", "share_of_atoms": 0.5, "formation_energy_eV_per_atom": -0.449, "structure_is_from": "the Materials Project"}, {"formula": "TiB2", "space_group": "P6/mmm", "share_of_atoms": 0.5, "formation_energy_eV_per_atom": -1.115, "structure_is_from": "the Materials Project"}], "energy_above_that_mixture_meV_per_atom": 42}, "notes_on_the_results": {"notes": ["Another structure of this formula, one from the Materials Project in space group P6/mmm, lies 29 meV per atom above the crystal.", "No lower state came from starting with parallel or opposed spins."]}, "run_times": {"relaxation_and_ground_state": ["The learned potential PET-MAD, first guess at the structure, which DFT may not use (6 atoms): 10 s on 4 vCPUs (AMD EPYC).", "r²SCAN single point, 8 runs: from 4 s (6 atoms, 720 k-points, light settings) to 14 s (12 atoms, 360 k-points, spin-polarised, light settings) on 4 vCPUs (AMD EPYC), summing to 67 s.", "r²SCAN single point, 3 runs (12 atoms, spin-polarised, light settings): from 9 s (360 k-points) to 10 s (384 k-points) on 16 vCPUs (AMD EPYC), summing to 29 s.", "r²SCAN relaxation (6 atoms, 720 k-points, 6 steps): 12 s on 4 vCPUs (AMD EPYC).", "r²SCAN relaxation (6 atoms, 1,728 k-points, 5 steps): 10 s on 16 vCPUs (AMD EPYC).", "r²SCAN single point with band energies (6 atoms, 864 k-points, bands at 645 k-points): 5 s on 16 vCPUs (AMD EPYC).", "Together these used 18 vCPU-minutes."]}}